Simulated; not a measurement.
{"formula": "Y2GeO5", "space_group": "C2/c", "property": "surface energy and band edges", "of": {"face": "(0 0 1)", "termination": "Y, with O at 0.17 Å beneath it as cut"}, "method": {"name": "r²SCAN on a slab, with HSE06 for the band edges that are marked so", "program": "dft", "known_error": "In our tests on ten faces, ionisation energies were on average 0.4 eV off in HSE06 and 0.8 in r²SCAN, and up to 1.1 and 1.7 too low (MgO), and seven faces' affinities 0.3 and 0.4 eV off on average, and up to 0.9 and 1.2; the surface energy is untested."}, "notes": ["The band edges are the crystal's own, and leave out the face's states in the gap.", "The cut breaks 15.7 Y–O (2.20 to 2.35 Å) bonds per nm², for the two new faces together.", "The slab is bare and stoichiometric. A learned potential (PET-OMat) chose its cut and starting positions, from which r²SCAN relaxed it, with its middle held. A reconstruction may have been missed.", "The remaining notes are on the crystal's structure and ground state.", "The gap in r²SCAN is typically 20 to 30% too narrow, by our tests."], "caution": "Some of these results are doubtful; see the notes after them.", "values": {"surface_energy_J_per_m2": 1.31, "ionisation_energy_eV": 6.1, "electron_affinity_eV": 1.28, "ionisation_energy_hse06_eV": 6.83, "electron_affinity_hse06_eV": 0.96, "gap_at_face_eV": 4.55, "filled_surface_states_above_valence_top_eV": 0.15, "empty_surface_states_below_conduction_bottom_eV": 0.12, "tensile_surface_stress_averaged_over_directions_N_per_m": -0.2, "outer_atoms_move_out_from_slab_middle_A": {"Y": -0.43}}, "structure": {"cell": {"a": 14.874, "b": 6.837, "c": 10.466, "beta": 121.89}, "sites": [["Y", "8f", 0.0351, 0.2422, 0.4648], ["Y", "8f", 0.1376, 0.1281, 0.837], ["Ge", "8f", 0.1847, 0.4056, 0.3086], ["O", "8f", 0.0168, 0.0973, 0.8973], ["O", "8f", 0.0841, 0.4958, 0.1344], ["O", "8f", 0.1167, 0.2028, 0.3232], ["O", "8f", 0.1965, 0.1541, 0.6757], ["O", "8f", 0.2042, 0.4259, 0.9461]], "relaxed_in": "r²SCAN", "starting_structure": "a measured one from the Crystallography Open Database", "slab": {"atoms": 96, "thickness_A": 26.7, "surface_cell": {"a": 6.84, "b": 8.19, "gamma": 114.7}}}, "ground_state": {"method": "r²SCAN", "program": "dft", "energy_above_hull_meV_per_atom": 0, "magnetic_order": "none"}, "notes_on_the_results": {"notes": ["The lowest of the face's empty states lies only 1.40 eV under the vacuum level, and so may reach well outside the face."]}, "run_times": {"this_property": ["The learned potential PET-OMat, first guess at the structure, which DFT may not use (32 atoms): 16 s on 4 vCPUs (AMD EPYC).", "The learned potential PET-OMat, screening and relaxations of candidate slabs, 3 runs (at most 128 atoms): from 3.3 min (1 face) to 11 min (14 faces) on 16 vCPUs, summing to 18 min.", "r²SCAN relaxation in a fixed cell, 6 runs (cell with vacuum): from 25 s (64 atoms, 6 k-points, 6 steps) to 76 s (96 atoms, 9 k-points, 6 steps) on 16 vCPUs (AMD EPYC), summing to 5.1 min.", "r²SCAN single point, 9 runs: from 11 s (32 atoms, 36 k-points) to 74 s (96 atoms, 9 k-points, cell with vacuum) on 16 vCPUs (AMD EPYC), summing to 4.3 min.", "r²SCAN single point, 3 runs: from 16 s (32 atoms, 3×3×3 k-mesh) to 31 s (64 atoms, 2 k-points, cell with vacuum) on 4 vCPUs (AMD EPYC), summing to 68 s.", "r²SCAN single point with band energies, 3 runs (96 atoms, cell with vacuum): from 72 s (6 k-points, bands at 14 k-points) to 1.8 min (9 k-points, bands at 15 k-points) on 16 vCPUs (AMD EPYC), summing to 4.3 min.", "r²SCAN single point with band energies, 2 runs (32 atoms, bands at 1 k-point): 12 s (12 k-points) and 15 s (18 k-points) on 4 vCPUs (AMD EPYC).", "HSE06 single point with band energies (32 atoms, 12 k-points, bands at 2 k-points): 30 s on 16 vCPUs (AMD EPYC).", "HSE06 single point, 3 runs (64 atoms, cell with vacuum): from 10 min (2 k-points) to 61 min (4 k-points) on 16 vCPUs (AMD EPYC), summing to 88 min.", "Together these used 32 vCPU-hours.", "These runs were for 3 cuts of its faces together."]}}